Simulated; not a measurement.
{"formula": "CoNiSb", "space_group": "P4/nmm", "property": "magnetic ground state among collinear orders", "method": {"name": "r²SCAN", "program": "dft", "known_error": "On metals of V to Ni other than oxides and halides in our tests, it told rightly whether a magnet has a net moment or is an antiferromagnet in 82 of 96, made strong magnets' net moments 14% too large on average, and gave moments to 13 of 22 that have no magnetic order. Its competing phases and elements may have used any of our builds. Put on one zero, their energies agreed within 0.13 meV per atom in nine of ten, but about one magnetic run in fifty ended in another state."}, "notes": ["The moments are spins alone, and a site's is that within a sphere whose radius is about 0.4 of its atom's shortest bond.", "The values with spin–orbit coupling rest on a further run, with no atom moved and the spins started along c. All the others leave it out.", "r²SCAN puts the magnetic metals Cr, Fe and Co too low in energy beside many of their compounds, so one that has been made can seem unstable, most of all where that element is among its competing phases.", "Plain r²SCAN's moments in the antiferromagnetic metals that we tested were about right where the measured ones are large, but 1 to 2 μB too high where those are about 2 μB or less. Plain r²SCAN also gives moments, small or large, to many metals that have no magnetic order."], "caution": "Some of these results are doubtful; see the notes after them.", "structure": {"origin_choice": 2, "cell": {"a": 3.968, "c": 5.825}, "sites": [["Ni", "2a", 0.75, 0.25, 0], ["Co", "2c", 0.25, 0.25, 0.2574], ["Sb", "2c", 0.25, 0.25, 0.7099]], "relaxed_in": "r²SCAN", "starting_structure": "a guess, made by putting other elements into a known structure and scaling its cell"}, "values": {"magnetic_order": "antiferromagnetic", "kind_of_order_is_decided_in_this_method": true, "net_moment_μB_per_formula_unit": 0.0, "site_moments_μB": {"Co": [1.82, -1.82]}, "with_spin_orbit": {"sizes_of_spin_moments_μB": {"Co": 1.82}}, "without_it_on_the_same_k_points": {"sizes_of_spin_moments_μB": {"Co": 1.82}}, "list_of_orders": [{"order": "the ground state's order (spins opposed in all of the Co–Co pairs at 3.99 Å, half at 4.01 Å, half at 4.08 Å and all at 5.80 Å)", "energy_meV_per_magnetic_atom": -42}, {"order": "spins opposed in all of the Co–Co pairs at 3.99 Å, half at 4.01 Å, half at 4.08 Å and none at 5.80 Å", "energy_meV_per_magnetic_atom": -32}, {"order": "spins opposed in none of the Co–Co pairs at 3.99 Å, all at 4.01 Å, none at 4.08 Å and all at 5.80 Å", "energy_meV_per_magnetic_atom": -29}, {"order": "spins opposed in none of the Co–Co pairs at 3.99 Å, all at 4.01 Å, all at 4.08 Å and none at 5.80 Å", "energy_meV_per_magnetic_atom": -11.5}, {"order": "parallel spins", "energy_meV_per_magnetic_atom": 0}]}, "ground_state": {"method": "r²SCAN", "program": "dft", "energy_above_hull_meV_per_atom": 220}, "notes_on_the_results": {"notes": ["By their coarse meshes of k-points, the list's energies can be several meV off.", "The crystal's relaxation moved far from the starting structure.", "Another structure of this formula, one built by analogy with a form of MnCoSb, in space group Fm-3m, lies 30 meV per atom below the crystal.", "Spins are opposed in 3/4 of the Co–Co pairs at 3.98 Å and in half at 4.11 Å. The spins form (111) layers 1.3 Å apart, two up and two down.", "This is the lowest state found from 23 collinear starts. The list's distances and energies, per Co, are from rougher runs with fewer k-points, on one structure close to the final one. With the two compared states relaxed and with the full k-points, this state lies 22 meV per Co below parallel spins. The list leaves out further states, from +42 up.", "By our own fit to the orders' energies, the couplings compete. So a non-collinear order, which this search leaves out, may be lower.", "In its magnetic order, a distortion strains the crystal by up to 1.3%, which is averaged out in the structure that is given."]}}